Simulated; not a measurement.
{"formula": "CrV2S6", "space_group": "P2/c", "property": "altermagnetism and spin splitting", "method": {"name": "r²SCAN+rVV10", "program": "dft", "known_error": "Its classing of a given order agreed with a second analysis for all 137 antiferromagnets in our tests, so it is as sure as the calculated order and structure."}, "notes": ["These values belong to the calculated collinear order, which may well not be the real one, and another order would have others.", "The remaining notes are on the crystal's structure and ground state.", "r²SCAN+rVV10 can choose the wrong magnetic order, or give one to a crystal that really has none."], "caution": "The crystal's structure or ground state is in some doubt; see the notes after the results.", "values": {"is_altermagnet": false, "largest_spin_moment_within_a_sphere_μB": 2.39}, "structure": {"cell": {"a": 7.074, "b": 3.262, "c": 15.059, "beta": 109.26}, "sites": [["Cr", "2e", 0, 0.2451, 0.25], ["V", "4g", 0.3294, 0.3303, 0.912], ["S", "4g", 0.0884, 0.2416, 0.4157], ["S", "4g", 0.2441, 0.2571, 0.7524], ["S", "4g", 0.4243, 0.2343, 0.0801]], "relaxed_in": "r²SCAN+rVV10", "starting_structure": "a calculated one from the Alexandria database"}, "ground_state": {"method": "r²SCAN+rVV10", "program": "dft", "energy_above_hull_meV_per_atom": 61, "magnetic_order": "antiferromagnetic"}, "notes_on_the_results": {"notes": ["In the calculated order, spins are parallel out to 3.14 Å, and opposed in all of the Cr–Cr pairs at 3.26 Å and in all of the V–V pairs at 3.26 Å. The real crystal's pattern can be another.", "It isn't an altermagnet, since a translation takes one spin's atoms to the other's, which makes the two spins' bands the same at every k-point. None of the orders that were searched is one.", "The remaining notes are on the crystal's structure and ground state.", "The crystal's relaxation began in space group C2/m with 9 atoms in the primitive cell, and didn't keep that symmetry.", "The pattern of the opposed spins is in doubt, since the order that was lowest in rougher runs seems to lack a change of structure by which the ground state gained.", "Against the structure on which the magnetic orders were first compared, the lowest one's relaxation strains the crystal by up to 1.7% and shifts atoms by up to 0.27 Å.", "Calculated moments can open a gap as narrow as this crystal's in one that is really a metal, as r²SCAN's do in TaSe₂, though a real gap may also be wider."]}}